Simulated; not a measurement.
{"title": "Selective deposition: a molecule's loss from a full layer of AcOH [acetic acid] on bare C54-TiSi₂(001), by H₂O [water]", "notation": "A star marks what is bound to the surface. Where an atom or a bond is called the face's, it may be the layer's.", "scope": "Only a few sorts of loss were searched, and “the by-product” is whatever leaves the layer. The co-reactant has to react within the layer. Any that splits elsewhere on the metal and diffuses in is left out. No other isomer of what leaves was searched.", "series": [{"series": "Selective deposition: a molecule's loss from a layer of AcOH [acetic acid] on each surface, by H₂O [water]", "what_changes": "the surface"}, {"series": "Selective deposition: a molecule's loss from a layer of each inhibitor on bare C54-TiSi₂(001), by H₂O [water]", "what_changes": "the inhibitor"}, {"series": "Selective deposition: a molecule's loss from a layer of AcOH [acetic acid] on bare C54-TiSi₂(001), by each co-reactant", "what_changes": "the co-reactant"}], "method": {"slab": "The slab was cut from the bulk crystal, with 4 atomic layers. The lowest 2 are held at the bulk's places. It carries a layer of C₂H₃O₂ and H from AcOH, held by O–Ti, O–Si and C–Si bonds (AcOH → C₂H₃O₂* + H*), with 5 in the cell, or 3.2 per nm². Learned potentials proposed that packing, and it's full by our own criterion. For each sort of loss up to three molecules were tried, from the half that the potential finds better held (or the nearest pairs, for a disulfide), and the easiest is given. A weaker one may go sooner, and the last ones later. For this record DFT relaxed all but the 48 held atoms of the slab's 136 (Ti₃₂Si₆₄C₁₀H₂₀O₁₀), in a periodic cell of 12.55 by 12.62 Å at 98° (1.57 nm²) that is 27.5 Å high.", "dft": "Plane-wave PAW DFT, with a cutoff of 540 eV (around which the plane waves fade out), a 2×2 mesh of k-points shifted from Γ by 0.5 and 0.5 of a step, Gaussian smearing of 0.2 eV and a dipole correction. Each gas is one molecule in a box, at the same cutoff. Structures were converged on r²SCAN+rVV10's own forces, to 0.03 eV/Å unless a doubt says otherwise, by our optimiser, in which a learned potential only chooses the next point. Each energy is then a single point with a search for lower electronic states, magnetic ones included. The values in optB88-vdW, rev-vdW-DF2 and RPBE are such single points on r²SCAN+rVV10's structures, and not those methods' own minima or saddles. RPBE has no dispersion term, so can put a state that dispersion binds, as it does a large adsorbed molecule, far too high.", "search_for_poses": "The bound state is the lowest unreacted one that the searches for reactions met, so only places near the reacting sites were tried.", "search_for_reactions": "The sorts of reaction were chosen by rule, from the molecule's groups and the face's sites. Each was searched with the potential PET-MAD (PET-MAD-S 1.6, learned from r²SCAN without spin), with D3(BJ) added, from many docked starts at a few sites of each kind, by climbing from half-made bonds and by driving them. DFT followed the likeliest paths of the likeliest sorts, going by their tops and by how firmly their products are held. A product is its own path's, and a lower one may lie at another site. A saddle has a negative curvature in DFT, and was followed down on both sides. No barrier was searched for between the gas, the bound state and a path's own start. A lower path, or another reaction altogether, may exist.", "warnings": "The optimiser's points go through the program's interface for dynamics, which can warn of a trajectory's energy whenever the search jumps to an unrelated structure. A real change of electronic state at a given structure shows against its single point, and is then listed as a doubt.", "states": "All of these are r²SCAN+rVV10's, unless a key names another method. An atom's number is its place in the cell, and a bonded neighbour is any atom within about 1.3 times the sum of the covalent radii, which at a saddle can be a mere contact. Energies count from the surface before the step, with any arriving gas far away. An imaginary wavenumber is from DFT's curvature along a direction that the optimiser's model gave, so its size is a lower limit. Where a molecule has no bound empty level, its LUMO is a state of its box. A d band's centre is taken from 10 eV below the Fermi level to 5 eV above. The dipole is the whole cell's, and is positive where its positive end is on top. Lists of vibrations hold the other atoms still, and so can give a smaller imaginary one. Positions are those of the molecule and the atoms that hold it, with the vacuum along +z."}, "known_errors": ["This method's transition states missed our check against measurements: r²SCAN+rVV10 put 18 of 19, mostly of small molecules on silicon and metals, lower against the gas than experiments do, and was off by 0.38 eV on average (76% of their mean size, or 3.7 decades in a rate at 250 °C), and rev-vdW-DF2 by 0.30 eV (59%). A second check judged r²SCAN+rVV10's mean errors by pass marks that we fixed beforehand. Its measurements are mostly of small molecules, and its desorptions mostly of weakly bound ones, near 200 K. The 55 free-energy barriers to desorption from metals were 22% off, mostly too high, which passes, but is no better than guessing one value for all (rev-vdW-DF2 was 30% off, mostly too low, and misses). Without Au and Ag r²SCAN+rVV10's error is 32%, which would miss. The 31 on bare oxides and graphite were 18% off, which passes (rev-vdW-DF2 was 29% off, and misses). The 20 prefactors of desorption were 1.5 decades off, mostly too high, which only just passes, but is no better than guessing one value for all. The 16 free-energy barriers to a first reaction on metals were 26% off, mostly too low, which misses (rev-vdW-DF2 was 26% off, mostly too low, and misses). The 14 free-energy barriers to a layer's decomposition on metals were 51% off, mostly too high, which misses, and is no better than guessing one value for all (rev-vdW-DF2 was 50% off, and misses). The worst was four times too high, in a perfect layer that left its fragments no free site, and 3 more layers gave no value. The 10 chances that a precursor reacts at a collision were 4.2 decades off, too high in 8, which misses, and is no better than guessing one value for all (rev-vdW-DF2 was 4.0 decades off, too high in 8, and misses). About half of those references are our estimates from the dose that saturates a face, whereas the calculation is for its best site. The 12 chances that H₂ or CH₄ reacts at a collision with a metal were 1.6 decades off, too high in 12, which passes (rev-vdW-DF2 was 1.0 decades off, too high in 10, and passes). The 43 full layers' densities were 27% off, which misses. On metals the outcome was right for 42 of 43 molecules that react on heating, and 18 of 27 that leave whole, which misses. Another 5 of its slowest cases hadn't ended. No rate was checked for a precursor of Mo, Ru or Hf, on a native oxide, or for any precursor on a layer.", "Outside the rates, energies are electronic ones, extrapolated to no smearing, with no zero-point, thermal or entropy terms and no spin–orbit coupling. They hold for this slab and coverage, and the slab's size wasn't varied for this case.", "The layer is one small, perfect patch, and its neighbours' rearranging adds noise to every energy. A molecule beside a gap, a step or an earlier loss may go much sooner. One that has made further bonds to the face or to its neighbours, which this layer leaves out, may go much later.", "These are calculated steps on ideal slabs, and no forecast of whether or where a film grows, even where the methods agree. A rule that we built on such steps called 22 of 50 published cases of selective deposition rightly (44%), where always saying “no selectivity” gets 25.", "The TiSi₂(001) slab isn't in its lowest form. The values here count from the slab as it was prepared, unless they say otherwise. We didn't test whether a state has taken a lower form."], "doubts": ["Some of these results are doubtful; see the notes after them."], "binding": {"value": {"quantity": "adsorption energy, which is negative where it binds. With its sign turned it's the barrier to desorption, if none lies in the way of adsorption", "eV": {"r²SCAN+rVV10": -0.89, "optB88-vdW": -0.85, "rev-vdW-DF2": -0.78, "RPBE": -0.29}, "agreement": "The slab's 3 methods with dispersion agree on the sign, and span 0.11 eV, or 12% of r²SCAN+rVV10's value. RPBE, without dispersion, has the same sign as r²SCAN+rVV10."}, "held_by": "1 bond between its O and the face's Ti, 1 hydrogen bond between its H and the face's O and 1 dihydrogen bond between its H and the face's H", "shortest_distances_Å": {"its O to the face's Ti": 2.25, "its H to the face's O": 1.92, "its H to the face's H": 1.64}, "states": {"the surface alone": {"bonded_neighbours_Å": {"Ti75": "H104 1.95, H112 2.00, 8 Si at 2.53 to 2.76", "O123": "C122 1.29, Si84 1.84"}, "bader_charges_e": {"Ti75": 1.28, "O123": -1.4}, "work_function_eV": 3.73, "d_band_centres_from_the_fermi_level_eV": {"Ti75": 0.63}, "dipole_e_Å": 0.13}, "the free molecule": {"bonded_neighbours_Å": {"O137": "H138 0.96, H139 0.96", "H138": "O137 0.96"}, "bader_charges_e": {"O137": -1.13, "H138": 0.57}, "homo_lumo_gap_eV": {"r²SCAN+rVV10": 7.22}}, "the bound molecule": {"bonded_neighbours_Å": {"Ti75": "H104 1.95, O137 2.25, 8 Si at 2.56 to 2.85", "O123": "C122 1.29, Si84 1.92", "O137": "H138 0.97, H139 0.98, Ti75 2.25", "H138": "O137 0.97"}, "bader_charges_e": {"Ti75": 1.35, "O123": -1.38, "O137": -1.23, "H138": 0.62, "sum over the atoms from the gas": -0.01}, "work_function_eV": 3.6, "dipole_e_Å": 0.25}}, "vibrations": {"method": "r²SCAN+rVV10, harmonic, with imaginary wavenumbers written as negative", "moving_atoms": "H3O2", "zero_point_energy_less_the_reactants_eV": 0.14, "wavenumbers_per_cm": [3600, 3486, 1877, 1595, 897, 791, 735, 643, 632, 500, 390, 284, 265, 173, 159]}, "positions_Å": "Ti75 9.30 5.39 12.44; Si84 8.50 7.84 12.49; C122 7.42 8.52 15.03; O123 8.49 8.19 14.38; O137 9.60 5.64 14.65; H138 9.42 6.58 14.85; H139 10.56 5.51 14.77"}, "reactions": [{"sort": "the group's replacement by the co-reactant", "equation": "C₂H₃O₂* + H₂O → AcOH + OH*", "reacting_bonds": {"where_the_path's_search_began": "at a Ti atom bonded to one O, seven Si and two Ti, for the second molecule that was tried", "bonds_to_form": ["H138–O123"], "bonds_to_break": ["O137–H138", "O123–Si84"], "pairs_that_the_search_drew_together": ["O137–Ti80"], "bonds_free_to_break_or_stay": ["O124–Ti76"]}, "outcome": "Two saddles were found on the path.", "values": [{"quantity": "barrier, from the bound molecule to the highest saddle", "eV": {"r²SCAN+rVV10": 0.72, "optB88-vdW": 0.7, "rev-vdW-DF2": 0.68, "RPBE": 0.65}, "agreement": "The slab's 3 methods with dispersion span 0.04 eV, or 6% of r²SCAN+rVV10's value."}, {"quantity": "energy of the highest saddle, from the reactants apart", "eV": {"r²SCAN+rVV10": -0.17, "optB88-vdW": -0.15, "rev-vdW-DF2": -0.1, "RPBE": 0.36}, "agreement": "The slab's 3 methods with dispersion agree on the sign, and span 0.07 eV, or 41% of r²SCAN+rVV10's value. RPBE, without dispersion, has the opposite sign to r²SCAN+rVV10."}, {"quantity": "reaction energy with all the products on the surface, from the reactants apart", "eV": {"r²SCAN+rVV10": -0.4, "optB88-vdW": -0.34, "rev-vdW-DF2": -0.32, "RPBE": 0.18}, "agreement": "The slab's 3 methods with dispersion agree on the sign, and span 0.08 eV, or 20% of r²SCAN+rVV10's value. RPBE, without dispersion, has the opposite sign to r²SCAN+rVV10."}, {"quantity": "reaction energy with the by-product in the gas, from the reactants apart", "eV": {"r²SCAN+rVV10": 1.01, "optB88-vdW": 1.08, "rev-vdW-DF2": 1.01, "RPBE": 0.61}, "agreement": "The slab's 3 methods with dispersion agree on the sign, and span 0.07 eV, or 7% of r²SCAN+rVV10's value. RPBE, without dispersion, has the same sign as r²SCAN+rVV10."}, {"quantity": "desorption energy of the by-product, which includes the surface's relaxation afterwards, with no barrier searched for", "eV": {"r²SCAN+rVV10": 1.41, "optB88-vdW": 1.42, "rev-vdW-DF2": 1.33, "RPBE": 0.43}, "agreement": "The slab's 3 methods with dispersion agree on the sign, and span 0.09 eV, or 6% of r²SCAN+rVV10's value. RPBE, without dispersion, has the same sign as r²SCAN+rVV10."}], "states": [{"state": "the path's start", "is": "a minimum", "energy_eV": -0.51, "lengths_Å": {"H138–O123": 3.0, "O137–H138": 0.97, "O123–Si84": 1.84, "O137–Ti80": 2.43, "O124–Ti76": 2.06}}, {"state": "saddle 1", "is": "a saddle", "energy_eV": -0.17, "lengths_Å": {"H138–O123": 1.81, "O137–H138": 0.98, "O123–Si84": 2.66, "O137–Ti80": 2.29, "O124–Ti76": 2.0}, "angles_deg": {"O137–H138–O123": 150, "Si84–O123–H138": 91}, "imaginary_wavenumber_per_cm": 47, "bonded_neighbours_Å": {"Ti76": "O124 2.00, 8 Si at 2.49 to 2.77", "Ti80": "O100 1.93, O137 2.29, Si90 2.59, Si64 2.70, Si96 2.70, Si71 2.73, Si86 2.73, Si84 2.73, Si95 2.81", "Si84": "Si95 2.41, Si59 2.45, Si91 2.58, Ti75 2.58, Ti52 2.63, Ti76 2.67, Ti80 2.73", "O123": "C122 1.25", "O124": "C122 1.28, Ti76 2.00", "O137": "H139 0.97, H138 0.98, Ti80 2.29", "H138": "O137 0.98"}, "bader_charges_e": {"Ti76": 1.4, "Ti80": 1.53, "Si84": -0.39, "O123": -1.26, "O124": -1.28, "O137": -1.21, "H138": 0.64}, "work_function_eV": 3.87, "dipole_e_Å": 0.02}, {"state": "intermediate 1", "is": "a minimum", "energy_eV": -0.26, "lengths_Å": {"H138–O123": 1.59, "O137–H138": 1.01, "O123–Si84": 4.31, "O137–Ti80": 2.22, "O124–Ti76": 1.92}}, {"state": "saddle 2", "is": "a saddle", "energy_eV": -0.17, "lengths_Å": {"H138–O123": 1.26, "O137–H138": 1.15, "O123–Si84": 4.23, "O137–Ti80": 2.22, "O124–Ti76": 1.98}, "angles_deg": {"O137–H138–O123": 164, "Si84–O123–H138": 42}, "imaginary_wavenumber_per_cm": 328, "bonded_neighbours_Å": {"Ti76": "O124 1.98, 8 Si at 2.49 to 2.77", "Ti80": "O100 1.93, O137 2.22, Si90 2.58, Si71 2.66, Si64 2.69, Si96 2.70, Si84 2.71, Si95 2.75, Si86 2.77", "Si84": "Si59 2.41, Si95 2.42, Si91 2.62, Ti52 2.56, Ti75 2.58, Ti76 2.70, Ti80 2.71", "O123": "C122 1.26", "O124": "C122 1.27, Ti76 1.98", "O137": "H139 0.97, H138 1.15, Ti80 2.22, Si96 2.26", "H138": "O137 1.15"}, "bader_charges_e": {"Ti76": 1.4, "Ti80": 1.53, "Si84": -0.57, "O123": -1.23, "O124": -1.3, "O137": -1.26, "H138": 0.65}, "work_function_eV": 3.91, "dipole_e_Å": -0.02, "other_bonds_since_the_reactants": "Si96–O137 formed"}, {"state": "the path's end", "is": "a minimum", "energy_eV": -0.4, "lengths_Å": {"H138–O123": 1.0, "O137–H138": 1.71, "O123–Si84": 4.32, "O137–Ti80": 2.24, "O124–Ti76": 2.06}, "bonded_neighbours_Å": {"Ti76": "O124 2.06, 8 Si at 2.48 to 2.75", "Ti80": "O100 1.94, O137 2.24, Si90 2.55, Si71 2.62, Si64 2.65, Si96 2.71, Si95 2.74, Si84 2.75, Si86 2.78", "Si84": "Si59 2.40, Si95 2.42, Si91 2.63, Ti52 2.54, Ti75 2.59, Ti76 2.70, Ti80 2.75", "O123": "H138 1.00, C122 1.31", "O124": "C122 1.23, Ti76 2.06", "O137": "H139 0.97, Si96 1.84, Ti80 2.24", "H138": "O123 1.00"}, "bader_charges_e": {"Ti76": 1.35, "Ti80": 1.5, "Si84": -0.56, "O123": -1.2, "O124": -1.3, "O137": -1.4, "H138": 0.65}, "work_function_eV": 3.63, "dipole_e_Å": 0.22, "other_bonds_since_the_reactants": "Si96–O137 formed"}, {"state": "the surface after the step", "is": "a minimum", "lengths_Å": {"O137–Ti80": 2.22}, "bonded_neighbours_Å": {"Ti76": "8 Si at 2.45 to 2.72", "Ti80": "O100 1.92, O137 2.22, Si90 2.55, Si71 2.63, Si64 2.66, Si96 2.72, Si95 2.74, Si84 2.76, Si86 2.76", "Si84": "Si59 2.40, Si95 2.43, Si91 2.61, Ti52 2.54, Ti75 2.59, Ti76 2.67, Ti80 2.76", "O137": "H139 0.97, Si96 1.77, Ti80 2.22"}, "bader_charges_e": {"Ti76": 1.2, "Ti80": 1.52, "Si84": -0.56, "O137": -1.42}, "work_function_eV": 3.97, "dipole_e_Å": -0.07, "other_bonds_since_the_reactants": "Si96–O137 formed"}, {"state": "the leaving gas", "is": "a molecule of C₂H₄O₂", "lengths_Å": {"H138–O123": 0.97}, "bonded_neighbours_Å": {"O123": "H138 0.97, C122 1.36", "O124": "C122 1.20", "H138": "O123 0.97"}, "bader_charges_e": {"O123": -1.15, "O124": -1.23, "H138": 0.59}, "homo_lumo_gap_eV": {"r²SCAN+rVV10": 6.05}}], "vibrations_at_its_top": {"method": "r²SCAN+rVV10, harmonic, with imaginary wavenumbers written as negative", "moving_atoms": "C2H5O3Si2", "zero_point_energy_less_the_reactants_eV": 0.0, "wavenumbers_per_cm": [3718, 3147, 3115, 3038, 1675, 1631, 1482, 1456, 1440, 1367, 1336, 1053, 1040, 970, 883, 677, 627, 556, 543, 511, 454, 336, 325, 278, 267, 258, 237, 225, 183, 175, 137, 111, 102, 93, 28, -326]}, "positions_Å": {"saddle 2": "Ti52 8.07 9.38 10.33; Si59 8.96 6.74 10.24; Ti75 9.35 5.41 12.40; Ti76 5.94 8.67 12.50; Ti80 10.03 10.07 12.57; Si84 8.51 7.85 12.33; Si91 6.66 5.99 12.38; Si95 10.90 7.47 12.36; Si96 7.46 10.88 12.33; C121 5.06 9.35 16.57; C122 6.23 9.19 15.65; O123 7.38 9.47 16.08; O124 6.03 8.78 14.47; H125 5.18 10.27 17.14; H126 5.04 8.52 17.28; H127 4.12 9.37 16.01; O137 8.59 10.39 14.23; H138 8.09 9.80 15.09; H139 8.73 11.27 14.60", "the surface after the step": "Ti52 8.05 9.38 10.34; Si59 8.96 6.74 10.24; Ti75 9.36 5.41 12.40; Ti76 5.94 8.64 12.31; Ti80 10.07 10.10 12.53; Si84 8.49 7.85 12.32; Si91 6.64 6.01 12.37; Si95 10.89 7.48 12.36; Si96 7.45 10.82 12.45; O137 8.33 10.28 13.89; H139 8.43 10.97 14.56"}}], "rates": {"about": "Rates are by transition-state theory, from each named method's energies on r²SCAN+rVV10's structures, with a value for each temperature. The spread is the range of the methods' logarithms. rev-vdW-DF2 and optB88-vdW are close kin, so their agreement shows little. Gases are ideal, with their translation, rigid rotation, symmetry number and spin. Calculated vibrations are r²SCAN+rVV10's harmonic ones, of the whole molecule and of the surface's light atoms that it engages. A small imaginary one counts as real, and any under 50 cm⁻¹ is raised to that. Every site is taken to cover 0.2 nm², to match the calculated one, to ignore its neighbours and to trap each molecule that strikes it while it's empty. Desorption follows from that by detailed balance. “At once” marks a constant over kT/h, about 10¹³ s⁻¹, where this theory fails and no spread is given. A reaction's rate is how fast an unreacted site is converted for good, if that were its only reaction. A layer's group that leaves as a molecule counts as lost only once it's in the gas. The rate includes the wait for a molecule, so it can't exceed the collisions, and methods that all reach that limit may still differ on the barrier. Tunnelling, other conformers and a weakly bound molecule's free gliding are left out, so the spread isn't the whole error. These are single steps on an ideal face, and not rates of growth.", "celsius": [150, 250, 350, 450], "gas_pressure_Pa": 10, "log10_collisions_with_a_site_per_second": [4.8, 4.7, 4.7, 4.7], "the_whole_molecule": {"vibrations": "calculated", "entropy_of_adsorption_J_per_mol_K_at_250_C_and_1_bar": -151, "desorption": {"log10_prefactor_per_second_at_250_C": 16.4, "arrhenius_activation_energy_eV_at_250_C": {"r²SCAN+rVV10": 0.75, "rev-vdW-DF2": 0.65, "optB88-vdW": 0.72}, "log10_rate_constant_per_second": {"r²SCAN+rVV10": [7.4, 9.1, 10.3, 11.1], "rev-vdW-DF2": [8.7, 10.2, 11.2, 11.9], "optB88-vdW": [7.8, 9.5, 10.6, 11.3], "spread": [1.3, 1.1, 0.9, 0.8]}}, "log10_share_of_sites_taken_if_it_did_not_react": {"r²SCAN+rVV10": [-2.6, -4.4, -5.6, -6.4], "rev-vdW-DF2": [-3.9, -5.4, -6.5, -7.2], "optB88-vdW": [-3.0, -4.7, -5.9, -6.7], "spread": [1.3, 1.0, 0.9, 0.8]}}, "reactions": [{"equation": "C₂H₃O₂* + H₂O → AcOH + OH*", "vibrations": "calculated", "over_its_transition_state_from_the_bound_molecule": {"log10_prefactor_per_second_at_250_C": 12.5, "arrhenius_activation_energy_eV_at_250_C": {"r²SCAN+rVV10": 0.58, "rev-vdW-DF2": 0.55, "optB88-vdW": 0.57}, "log10_rate_constant_per_second": {"r²SCAN+rVV10": [5.6, 6.9, 7.8, 8.4], "rev-vdW-DF2": [6.0, 7.2, 8.1, 8.7], "optB88-vdW": [5.7, 7.0, 7.9, 8.5], "spread": [0.4, 0.3, 0.3, 0.3]}}, "log10_reverse_rate_constant_per_second": {"r²SCAN+rVV10": [11.2, 11.5, 11.7, 11.9], "rev-vdW-DF2": [11.3, 11.5, 11.7, 11.9], "optB88-vdW": [11.7, 11.9, 12.0, 12.1], "spread": [0.5, 0.4, 0.3, 0.2]}, "desorption_of_its_by_product": {"log10_prefactor_per_second_at_250_C": 17.4, "arrhenius_activation_energy_eV_at_250_C": {"r²SCAN+rVV10": 1.32, "rev-vdW-DF2": 1.23, "optB88-vdW": 1.33}, "log10_rate_constant_per_second": {"r²SCAN+rVV10": [1.7, 4.7, 6.7, 8.2], "rev-vdW-DF2": [2.7, 5.5, 7.4, 8.7], "optB88-vdW": [1.6, 4.6, 6.7, 8.1], "spread": [1.1, 0.9, 0.7, 0.6]}}, "log10_chance_that_a_colliding_molecule_reacts_before_it_leaves": {"r²SCAN+rVV10": [-11.4, -9.0, -7.5, -6.3], "rev-vdW-DF2": [-11.3, -9.0, -7.4, -6.3], "optB88-vdW": [-12.2, -9.7, -8.0, -6.8], "spread": [0.9, 0.7, 0.6, 0.5]}, "log10_rate_per_site_per_second": {"r²SCAN+rVV10": [-6.6, -4.3, -2.8, -1.7], "rev-vdW-DF2": [-6.5, -4.3, -2.7, -1.6], "optB88-vdW": [-7.4, -5.0, -3.4, -2.2], "spread": [0.9, 0.7, 0.7, 0.6]}}]}, "notes_on_the_results": {"doubts": ["This four-layer slab takes a slight (2×1) distortion, which is calculated and not a measured one.", "The layer is crowded, in that its weakest molecule gains 0.3 eV less than a lone one in r²SCAN+rVV10. Any one molecule's loss can relieve that, so a fast loss may only thin the layer.", "The face has rearranged under the bound molecule, in that 1 of its Ti–H bonds parted. The binding includes that, and no barrier to it was searched for."]}, "run_times": ["r²SCAN+rVV10 relaxation, with the learned potential PET-MAD choosing the steps, 5 runs (131 to 139 atoms): 94 to 580 s each on 16 vCPUs (AMD EPYC, Intel Xeon).", "r²SCAN+rVV10 single point, with a search for lower electronic states, 10 runs (131 to 139 atoms): 733 to 2,268 s each on 16 vCPUs (AMD EPYC, Intel Xeon).", "r²SCAN+rVV10 relaxation of a molecule in the DFT code, with the learned potential PET-MAD choosing the steps, 2 runs (3 to 8 atoms): 14 to 28 s each on 8 vCPUs (AMD EPYC).", "r²SCAN+rVV10 single point of a molecule in the DFT code, with a search for lower electronic states, 2 runs (3 to 8 atoms): 15 to 67 s each on 8 vCPUs (AMD EPYC, Intel Xeon).", "search for the step's paths with the learned potential PET-MAD and D3(BJ) (139 atoms): 5,282 s on 32 vCPUs (AMD EPYC).", "r²SCAN+rVV10 search for saddles and their ends in the DFT code, with the learned potential PET-MAD choosing the steps (139 atoms): 9,938 s on 16 vCPUs (Intel Xeon).", "anneals by molecular dynamics, and relaxations with a learned potential, and not DFT (131 atoms): 44 s on one shared H100.", "rev-vdW-DF2 single point of a molecule in the DFT code, with a search for lower electronic states, 2 runs (3 to 8 atoms): 9 to 27 s each on 8 vCPUs (AMD EPYC, Intel Xeon).", "optB88-vdW single point of a molecule in the DFT code, with a search for lower electronic states, 2 runs (3 to 8 atoms): 16 to 31 s each on 8 vCPUs (AMD EPYC, Intel Xeon).", "RPBE single point of a molecule in the DFT code, with a search for lower electronic states, 2 runs (3 to 8 atoms): 6 to 18 s each on 8 vCPUs (AMD EPYC, Intel Xeon).", "rev-vdW-DF2 single point, with a search for lower electronic states (136 atoms): 863 s on 16 vCPUs (Intel Xeon).", "optB88-vdW single point, with a search for lower electronic states (136 atoms): 316 s on 16 vCPUs (AMD EPYC).", "RPBE single point, with a search for lower electronic states (136 atoms): 619 s on 16 vCPUs (Intel Xeon).", "rev-vdW-DF2 single points on 5 structures in the DFT code, with a search for lower electronic states (139 atoms): 4,345 s on 16 vCPUs (Intel Xeon).", "optB88-vdW single points on 5 structures in the DFT code, with a search for lower electronic states (139 atoms): 1,510 s on 16 vCPUs (AMD EPYC).", "RPBE single points on 5 structures in the DFT code, with a search for lower electronic states (139 atoms): 3,122 s on 16 vCPUs (Intel Xeon).", "r²SCAN+rVV10 force constants by finite differences in the DFT code, 6 runs (131 to 139 atoms): 728 to 2,619 s each on 16 vCPUs (AMD EPYC, Intel Xeon).", "r²SCAN+rVV10 force constants by finite differences in the DFT code, 2 runs (3 to 8 atoms): 57 to 171 s each on 8 vCPUs (AMD EPYC)."]}